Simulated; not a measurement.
{"formula": "C9H14AgN3O5", "space_group": "P-1", "property": "band gap", "method": {"name": "HSE06, without phonons or spin–orbit coupling, but for the values that name the coupling", "program": "dft", "known_error": "In our tests on 80 compounds of Cu or Ag, HSE06 missed the measured gap by 0.35 eV on average, and was usually too narrow."}, "notes": ["Coordinates of k are in the reciprocal axes of the conventional cell."], "values": {"band_gap_eV": 2.34, "gap_type": "direct", "valence_top_at": "zone-boundary point k = (0, 0.5, 0.5)", "conduction_bottom_at": "zone-boundary point k = (0, 0.5, 0.5)", "least_direct_gap_eV": 2.34, "band_gap_with_spin_orbit_eV": 2.33}, "structure": {"cell": {"a": 7.111, "b": 9.043, "c": 9.899, "alpha": 70.93, "beta": 73.24, "gamma": 81.5}, "sites": [["Ag", "2i", 0.0912, 0.3609, 0.4147], ["C", "2i", 0.1267, 0.9807, 0.2065], ["C", "2i", 0.1656, 0.8886, 0.1121], ["C", "2i", 0.1923, 0.1314, 0.1488], ["C", "2i", 0.2535, 0.6155, 0.7237], ["C", "2i", 0.2642, 0.9422, 0.9642], ["C", "2i", 0.2911, 0.1882, 1.0003], ["C", "2i", 0.3265, 0.0942, 0.9073], ["C", "2i", 0.4599, 0.6531, 0.7138], ["C", "2i", 0.4375, 0.1522, 0.7475], ["O", "2i", -0.0338, 0.6977, 0.2854], ["O", "2i", 0.1772, 0.635, 0.1025], ["O", "2i", 0.222, 0.0414, 0.4988], ["O", "2i", 0.4467, 0.0655, 0.6681], ["O", "2i", 0.4847, 0.7188, 0.2968], ["N", "2i", 0.0994, 0.7297, 0.1702], ["N", "2i", 0.1846, 0.7019, 0.5904], ["N", "2i", 0.3875, 0.4001, 0.401], ["H", "2i", 0.0508, 0.9353, 0.3221], ["H", "2i", 0.1499, 0.6436, 0.8189], ["H", "2i", 0.1702, 0.8199, 0.5786], ["H", "2i", 0.1689, 0.2036, 0.2217], ["H", "2i", 0.2495, 0.4901, 0.7418], ["H", "2i", 0.2891, 0.6932, 0.4967], ["H", "2i", 0.2859, 0.057, 0.5681], ["H", "2i", 0.2922, 0.8681, 0.8933], ["H", "2i", 0.3341, 0.0068, 0.4287], ["H", "2i", 0.3446, 0.3051, 0.9551], ["H", "2i", 0.4122, 0.3431, 0.5025], ["H", "2i", 0.4035, 0.5164, 0.3795], ["H", "2i", 0.4691, 0.7791, 0.69], ["H", "2i", 0.4941, 0.5942, 0.8202]], "relaxed_in": "r²SCAN+rVV10", "starting_structure": "a measured one from the Crystallography Open Database"}, "ground_state": {"method": "r²SCAN+rVV10", "program": "dft", "energy_above_hull_meV_per_atom": 269, "band_gap_eV": 1.26, "magnetic_order": "none"}, "notes_on_the_results": {"notes": ["The valence bands are as high at the zone-boundary point k = (0, 0.5, 0), to within 0.01 eV.", "The conduction bands are as low at the zone-boundary point k = (0.5, 0.5, 0), to within 0.01 eV.", "The gap with spin–orbit coupling is HSE06's, less the 0.01 eV that the coupling takes from the gap in r²SCAN on this structure.", "The remaining notes are on the crystal's structure and ground state.", "Its volume ends 7% smaller and its cell's b ends 7% shorter than in the measured structure from which it began. The calculation leaves out thermal and zero-point expansion."]}, "run_times": {"this_property": ["HSE06 single point with band energies (64 atoms, 24 k-points, bands at 4 k-points): 42 s on 32 vCPUs (AMD EPYC).", "r²SCAN single point, 2 runs (64 atoms): 11 s (18 k-points) and 27 s (72 k-points) on 16 vCPUs (AMD EPYC).", "r²SCAN single point with band energies, 2 runs (64 atoms, 18 k-points): 18 s (bands at 36 k-points) and 23 s (bands at 77 k-points) on 16 vCPUs (AMD EPYC).", "r²SCAN+SOC single point with band energies (64 atoms, 18 k-points, with a search for the band edges over many further k-points): 38 s on 16 vCPUs (AMD EPYC).", "Together these used 54 vCPU-minutes.", "Of these, the runs added for a study of the band edges with spin–orbit coupling (methods run: r²SCAN, r²SCAN+SOC) used 31 vCPU-minutes.", "A calculation may also rest on runs that weren't added for it."]}}